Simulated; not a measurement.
{"material": "Pm-3n Nb₃Pt(111) on P6₃/mmc Dy(0001)", "family": "joints between two conductors", "design": {"substrate": "Dy", "film": "Nb3Pt", "fit": 1}, "method": "One abrupt interface between two stoichiometric slabs in vacuum, at 0 K, with the film strained to the substrate. Indices are on the axes of each space group's standard setting. Each crystal was relaxed beforehand in r²SCAN+rVV10 in VASP. The learned potential PET-MAD ranked its faces and endings, and with D3 chose the arrangement, and but for magnetic metals and some other magnets set the film's thinning and inner displacements and each slab's far face, which DFT holds as they are. r²SCAN+rVV10 in our DFT code (PAW, 480 eV, dipole correction) relaxed up to 6 Å on each side of the interface, and the same atoms of each slab alone, for up to three pairs of endings. The values are those of the pair with the highest work of separation less the cost of its two cuts, which is the potential's less what the bare slabs gain in DFT.", "check_against_measurements": {"summary": "The works were compared with published values for 30 pairs. The 6 pairs of solid elements, whose values rest on estimated surface energies, were 0.27 J/m² off (root mean square), but the 24 of a metal on a carbide, nitride or boride, mostly measured as liquid drops and then raised by 28% (the median by which the solid metals' calculated surface energies exceed their liquids' measured surface tensions), were 1.3 J/m² too high on average, and their differences hardly beat predicting none (1.15 against 1.26 J/m²). The work functions of 41 faces, nearly all of elements, were 0.31 eV off, and 0.11 eV too low on average. Works between other compounds, and the distance, are unchecked. About a fifth of the library was added after this comparison: most of its magnets, ordered alloys and semimetals, every crystal of over 24 atoms, and those with Pr, Nd or a noble gas.", "properties": {"work of separation": {"bar": "missed, with an error in a change of 1.18 J/m², against a bar of 0.45 and 1.44 for predicting no change", "least_change_taken_as_resolved": "1.45 J/m²"}, "contact potential": {"bar": "missed, with an error in a change of 0.41 eV, against a bar of 0.30 and 0.82 for predicting no change", "least_change_taken_as_resolved": "0.45 eV"}}}, "known_limit": "Where our DFT code holds a lanthanide's 4f shell in the core, it uses pslibrary's PAW files with an added f projector. That projector was set by agreement with VASP, so a repeat in VASP isn't wholly independent.", "warnings": ["The 4f electrons of Dy are held in the core, as for a trivalent atom, by pslibrary's PAW files with an added f projector that was set by agreement with VASP.", "Nothing tests how far the two crystals would react in time, or whether this interface could be grown. Other faces, endings or oxygen contents can give very different values."], "substrate": {"formula": "Dy", "space_group": "P6_3/mmc", "lattice_lengths_A": [3.62, 3.62, 5.563], "face": "(0001)", "cells_in_the_ending": 1, "outer_planes_before_relaxing": "Dy, Dy at 2.8 Å", "bare_work_function_eV": 3.35}, "film": {"formula": "Nb3Pt", "space_group": "Pm-3n", "lattice_lengths_A": [5.159, 5.159, 5.159], "face": "(111)", "cells_in_the_ending": 1, "outer_planes_before_relaxing": "Pt, Nb₃ at 0.7 Å, Pt at 1.5 Å, Nb₃ at 2.2 Å", "on_the_relaxed_bare_face": "each element's outermost atom lies at a depth of 0.0 Å for Pt and 0.5 Å for Nb", "note": "The lattice lengths are the unstrained crystal's, and the bare levels the strained film's.", "bare_work_function_eV": 4.02}, "fit": "1 cell of Nb₃Pt(111) on 4 of Dy(0001), with [01-1] along [11-20], in 45.4 Å² and 52 atoms; the film is strained by −0.8% and −0.8% in the plane and +1.2% along its normal", "values": {"work_of_separation_J_per_m2": 3.69, "shortest_distance_across_A": 2.74, "contact_potential_eV": 0.67}, "standard_errors": {}, "definitions": {"work_of_separation_J_per_m2": "The energy to part the interface into two relaxed slabs, with the film still strained.", "shortest_distance_across_A": "The shortest distance between an atom of the substrate and one of the film.", "contact_potential_eV": "The film's work function less the substrate's, on the bare faces that join."}, "search": ["the learned potential PET-MAD, with D3's dispersion, relaxed 32 placings of 2 pairs of endings, and has a work of separation of 3.70 J/m² for this one", "Dy ends, before relaxing and in one cell of its face, in Dy, Dy at 2.8 Å", "Nb₃Pt ends, before relaxing and in one cell of its face, in Pt, Nb₃ at 0.7 Å, Pt at 1.5 Å, Nb₃ at 2.2 Å", "the potential has no spin, and was given Y in place of Dy"], "other_endings": ["in the same DFT with Nb₃Pt ending in Nb₃, Pt at 0.7 Å, Nb₃ at 1.5 Å, Pt at 2.2 Å, which ranks 0.27 J/m² behind: contact potential +0.57 eV and work of separation 3.42 J/m², with a bare work function of 3.92 eV for Nb₃Pt and Nb–Dy nearest across (its joined cell's furthest atom, of Dy, moved 0.43 Å)"], "bonding": "shortest distance across 2.74 Å (Pt–Dy, the film's atom first); contacts within 1.17 times their covalent radii and 0.7 Å of both atoms' shortest: Pt–Dy 13.2 per nm² at 2.74–3.25 Å, Nb–Dy 19.8 per nm² at 3.12–3.35 Å", "structure": {"cell_A": [[7.24, 0.0, 0.0], [-3.62, 6.27, 0.0], [0.0, 0.0, 38.4]], "symbols": "Dy Dy Dy Dy Dy Dy Dy Dy Dy Dy Dy Dy Dy Dy Dy Dy Dy Dy Dy Dy Nb Nb Nb Pt Nb Nb Nb Pt Nb Nb Nb Pt Nb Nb Nb Pt Nb Nb Nb Pt Nb Nb Nb Pt Nb Nb Nb Pt Nb Nb Nb Pt", "substrate_atoms": 20, "positions_from_the_learned_potential_A": [[1.81, 1.03, 7.26], [0.0, 2.09, 10.0], [1.81, 1.04, 12.86], [0.07, 2.06, 15.66], [2.19, 1.16, 18.82], [0.0, 4.17, 7.26], [-1.81, 5.22, 10.0], [-0.0, 4.18, 12.86], [-1.81, 5.22, 15.82], [-0.07, 3.81, 18.82], [5.43, 1.03, 7.26], [3.62, 2.09, 10.0], [5.43, 1.04, 12.86], [3.62, 2.17, 15.66], [5.44, 1.06, 18.34], [3.62, 4.17, 7.26], [1.81, 5.22, 10.0], [3.62, 4.18, 12.86], [1.75, 5.19, 15.67], [3.34, 4.45, 18.82], [3.74, 4.99, 31.13], [-0.74, 3.88, 31.14], [2.46, 0.55, 31.14], [1.82, 3.13, 30.52], [-0.03, 0.96, 29.87], [4.63, 2.64, 29.87], [0.85, 5.82, 29.87], [-1.8, 5.23, 28.88], [-0.0, 3.1, 28.35], [2.77, 1.58, 28.35], [2.69, 4.73, 28.35], [5.44, 1.05, 27.56], [0.04, 5.23, 26.81], [0.9, 0.55, 26.82], [4.52, 3.64, 26.82], [1.82, 3.14, 26.09], [3.6, 1.04, 25.34], [2.75, 5.74, 25.35], [-0.89, 2.65, 25.35], [-1.8, 5.23, 24.6], [3.57, 3.14, 23.8], [0.94, 4.66, 23.8], [0.94, 1.62, 23.79], [5.44, 1.05, 23.21], [3.59, 5.25, 22.37], [-0.89, 3.63, 22.37], [2.76, 0.55, 22.37], [1.82, 3.14, 21.34], [-0.09, 1.17, 20.95], [4.48, 2.48, 20.95], [1.06, 5.78, 20.95], [-1.8, 5.23, 20.41]], "relaxed_positions_A": [[1.81, 1.03, 7.26], [0.0, 2.09, 10.0], [1.81, 1.04, 12.86], [0.07, 2.05, 15.61], [2.2, 1.17, 18.74], [0.0, 4.17, 7.26], [-1.81, 5.22, 10.0], [0.0, 4.18, 12.86], [-1.81, 5.23, 15.78], [-0.09, 3.79, 18.74], [5.43, 1.03, 7.26], [3.62, 2.09, 10.0], [5.43, 1.04, 12.86], [3.61, 2.18, 15.61], [5.43, 1.05, 18.19], [3.62, 4.17, 7.26], [1.81, 5.22, 10.0], [3.62, 4.18, 12.86], [1.74, 5.18, 15.62], [3.32, 4.46, 18.75], [3.73, 4.99, 31.05], [-0.74, 3.88, 31.06], [2.45, 0.56, 31.06], [1.82, 3.14, 30.43], [-0.03, 0.96, 29.79], [4.62, 2.64, 29.79], [0.85, 5.82, 29.79], [-1.8, 5.24, 28.8], [-0.01, 3.1, 28.27], [2.77, 1.59, 28.27], [2.69, 4.74, 28.27], [5.43, 1.05, 27.48], [0.03, 5.23, 26.73], [0.9, 0.56, 26.74], [4.51, 3.64, 26.74], [1.82, 3.14, 26.01], [3.6, 1.05, 25.25], [2.74, 5.74, 25.25], [-0.9, 2.64, 25.25], [-1.81, 5.23, 24.51], [3.59, 3.14, 23.7], [0.93, 4.69, 23.7], [0.92, 1.61, 23.71], [5.44, 1.06, 23.11], [3.59, 5.25, 22.27], [-0.9, 3.63, 22.27], [2.75, 0.55, 22.27], [1.81, 3.14, 21.3], [-0.11, 1.17, 20.83], [4.49, 2.46, 20.83], [1.07, 5.8, 20.83], [-1.8, 5.23, 20.32]], "largest_force_eV_per_A": 0.072}, "run_times": ["structure search with the learned potential PET-MAD and D3 (52 atoms): 90 s on 16 vCPUs (AMD EPYC).", "r²SCAN+rVV10 relaxation of a slab in our DFT code, 5 runs (20 to 52 atoms): 59 to 220 s each on 16 vCPUs (AMD EPYC, Intel Xeon).", "r²SCAN+rVV10 single point of a slab in our DFT code, 5 runs (20 to 52 atoms): 55 to 183 s each on 16 vCPUs (AMD EPYC, Intel Xeon)."]}